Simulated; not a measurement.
{"formula": "Cr4As3", "space_group": "Cm", "property": "surface energy and work function", "of": {"face": "(2 0 -1)", "terminations": ["As, with Cr at 0.10 Å beneath it as cut", "Cr, with CrAs at 0.78 Å beneath it as cut"]}, "method": {"name": "r²SCAN on a slab", "program": "dft", "known_error": "In our r²SCAN tests on four faces of Fe and Ni, work functions were 0.25 to 1.0 eV too low, and Fe's mean surface energy matched measurement; other magnets' are untested."}, "notes": ["The slab was started in the crystal's magnetic order, and no other was tried at the face.", "The surface stress is rough: in our test on one face of a metal, it went from 0.8 to 1.9 N/m with the mesh and the thickness.", "The moments are sizes, for each element's outermost atoms, however deep those lie. Each is within a sphere whose radius is about 0.4 of its atom's shortest bond, so a change in that bond at the face changes the value by that alone.", "The cut breaks 18.5 Cr–As (2.55 to 2.63 Å) and 7.9 Cr–Cr (2.94 to 3.11 Å) bonds per nm², for the two new faces together.", "The slab's two sides differ, so its energy and stress are their means, and any pair of numbers is in the order of the terminations.", "The slab is bare and stoichiometric. A learned potential (PET-OMat) chose its cut and starting positions, from which r²SCAN relaxed it, with its middle held. A reconstruction may have been missed, and no other thickness was tried.", "The remaining notes are on the crystal's structure and ground state.", "r²SCAN puts the magnetic metals Cr, Fe and Co too low in energy beside many of their compounds, so one that has been made can seem unstable, most of all where that element is among its competing phases.", "r²SCAN can give a metal moments that are too large, or that the real one lacks, and can choose the wrong order.", "r²SCAN's large moments on Cr made several metals' volumes over 5% too large in our tests."], "caution": "The crystal's structure or ground state is in some doubt; see the notes after the results.", "structure": {"cell": {"a": 13.219, "b": 3.666, "c": 9.671, "beta": 103.64}, "sites": [["Cr", "2a", 0, 0, 0], ["Cr", "2a", 0.0008, 0, 0.5097], ["Cr", "2a", 0.223, 0, 0.654], ["Cr", "2a", 0.3509, 0, 0.0442], ["Cr", "2a", 0.4364, 0, 0.7728], ["Cr", "2a", 0.5667, 0, 0.214], ["Cr", "2a", 0.6565, 0, 0.9545], ["Cr", "2a", 0.7757, 0, 0.3352], ["As", "2a", 0.0716, 0, 0.7779], ["As", "2a", 0.1889, 0, 0.1516], ["As", "2a", 0.3605, 0, 0.5064], ["As", "2a", 0.6364, 0, 0.4847], ["As", "2a", 0.8137, 0, 0.8389], ["As", "2a", 0.936, 0, 0.2311]], "relaxed_in": "r²SCAN", "starting_structure": "a measured one from the Crystallography Open Database", "slab": {"atoms": 28, "thickness_A": 12.0, "surface_cell": {"a": 3.67, "b": 10.51, "gamma": 100.0}}}, "values": {"mean_surface_energy_J_per_m2": 0.91, "work_function_eV": [4.75, 3.9], "mean_tensile_surface_stress_averaged_over_directions_N_per_m": 0.7, "outer_atoms_move_out_from_slab_middle_A": [{"As": 0.04}, {"Cr": -0.45}], "moment_within_spheres_of_topmost_atoms_μB": [{"Cr": 3.29}, {"Cr": 3.44}], "their_moment_within_spheres_in_the_crystal_μB": [{"Cr": 3.3}, {"Cr": 3.11}]}, "ground_state": {"method": "r²SCAN", "program": "dft", "energy_above_hull_meV_per_atom": 40, "magnetic_order": "antiferromagnetic"}, "notes_on_the_results": {"notes": ["Another cut of this face gives 0.9 J/m², as the mean of its two sides.", "The remaining notes are on the crystal's structure and ground state.", "Its volume ends 7% larger than in the measured structure from which it began, which is beyond the usual error.", "An estimate puts this formula's other structure higher. It rests on a stored DFT result in the DFT code's r²SCAN.", "Against the structure on which the magnetic orders were first compared, the lowest one's relaxation strains the crystal by up to 3.5% and shifts atoms by up to 0.11 Å."]}, "run_times": {"this_property": ["The learned potential PET-OMat, first guess at the structure, which DFT may not use (28 atoms): 9 s on 4 vCPUs (AMD EPYC).", "The learned potential PET-OMat, screening and relaxations of candidate slabs, 4 runs: from 7 s (at most 97 atoms) to 3.2 min (at most 96 atoms, 7 faces) on 16 vCPUs, summing to 5.5 min.", "r²SCAN relaxation in a fixed cell, 6 runs (spin-polarised, cell with vacuum): from 2.0 min (56 atoms, 30 k-points, 5 steps) to 5.1 min (56 atoms, 20 k-points, 7 steps) on 16 vCPUs, summing to 20 min.", "r²SCAN single point, 9 runs (spin-polarised): from 2.2 min (56 atoms, 75 k-points, cell with vacuum) to 6.5 min (56 atoms, 48 k-points, cell with vacuum) on 16 vCPUs, summing to 33 min.", "r²SCAN single point (56 atoms, 288 k-points, spin-polarised): 4.0 min on 32 vCPUs (Intel Xeon).", "Together these used 18 vCPU-hours.", "These runs were for 6 cuts of its faces together."]}}